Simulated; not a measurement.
{"material": "amorphous Al₅₉Ti₃₂Hf₉ oxide", "family": "amorphous high-κ oxides", "design": {"base": "Al", "second": "Ti", "second_percent": 32, "third": "Hf", "third_percent": 9, "fourth": null, "fourth_percent": 0, "nitrogen": 0}, "nominal_atomic_percent": {"Al": 21.81, "Hf": 3.33, "O": 63.03, "Ti": 11.83}, "method": "The learned potential PET-MAD-S 1.6 cooled 6 melts of about 101 atoms (starting temperature 3200 to 3600 K) at 70 to 80 K/ps, with its pressure corrected to DFT's, to 45% of their starting temperature, and then to 300 K in a few ps. r²SCAN+rVV10 then relaxed each glass's atoms and volume at 0 K. Springs kept the hot anions from pairing. So fast a quench leaves more disorder than a real glass has, and the composition may really crystallise or unmix. VASP then calculated the cells in r²SCAN+rVV10 at one k-point, without spin. A cell counts as relaxed if no force is over 0.15 eV/Å. A learned potential proposes how the ions follow a strain or a field, and directions in which it slides are pinned. That can leave one cell's modulus a fifth too high. The moduli are Voigt's averages, an upper bound. Neighbours are counted within 1.32 times the cation's usual distance to its three nearest anions, and their means are over the cations. The mean bond length averages each kind of bond's median. The formation energy is from the elements' crystals and molecules, whose runs had their own cutoff and k-meshes, with no correction. The electrons' responses are plain r²SCAN's. The spectrum is of independent electrons on a finer mesh, with the empty bands raised by HSE06's shift. Tauc's line is fitted where α is 30,000 to 200,000 per cm, and no gap is given where it ends well below the cells' lowest transitions. The index is at 633 nm, from ε∞ in a finite field, with that spectrum's dispersion.", "check_against_measurements": {"summary": "Against measurements on dense films and bulk glasses of oxides and oxynitrides, this method's mean error, and its root-mean-square error in a change, were: density 1% low and 5% (45 cases); Young's modulus 18% low and 21% (29 cases); index 1% high and 3% (34 cases); dielectric constant κ 3% low and 37% (76 cases); Tauc gap 13% low and 23% (31 cases, and 1 with no value). Over amorphous materials of all sorts, they were 1% high and 2% for 50 bond lengths, and 1% high and 13% for 53 coordination numbers. No formation energy or thermal conductivity was compared.", "properties": {"density": {"bar": "met", "least_change_taken_as_resolved": "12%"}, "Young's modulus": {"bar": "missed, with an error in a change of 21% (23% among films), against a bar of 11% and 64% for predicting no change", "least_change_taken_as_resolved": "26%"}, "refractive index": {"bar": "missed, with an error in a change of 4.1% among films, against a bar of 3.5% and 19% for predicting no change", "least_change_taken_as_resolved": "7%"}, "dielectric constant κ": {"bar": "missed, with an error in a change of 37% (45% among films), against a bar of 15% and 90% for predicting no change", "least_change_taken_as_resolved": "57%"}, "Tauc gap": {"bar": "missed, with an error in a change of 23%, against a bar of 9% and 39% for predicting no change", "least_change_taken_as_resolved": "26%"}, "mean bond length": {"bar": "missed, with an error in a change of 2.7% among films, against a bar of 2% and 22% for predicting no change", "least_change_taken_as_resolved": "4%"}, "mean coordination number": {"bar": "missed, with an error in a change of 13% (15% among films), against a bar of 10% and 69% for predicting no change", "least_change_taken_as_resolved": "17%"}}}, "density_g_per_cm3": {"mean": 4.053, "standard_error": 0.045, "cells": 6}, "youngs_modulus_gpa": {"mean": 143.145, "standard_error": 3.17, "cells": 6}, "refractive_index": {"mean": 1.945, "standard_error": 0.015, "cells": 4}, "static_dielectric_constant": {"mean": 12.963, "standard_error": 0.588, "cells": 4}, "tauc_gap_ev": {"mean": 4.321, "standard_error": 0.069, "cells": 4}, "mean_coordination": {"mean": 5.089, "standard_error": 0.022, "cells": 6}, "mean_bond_length_angstrom": {"mean": 1.89, "standard_error": 0.003, "cells": 6}, "formation_energy_ev_per_atom": {"mean": -3.284, "standard_error": 0.002, "cells": 6}, "reuss_lower_bound_on_youngs_modulus_gpa": 135.463, "neighbours": {"Al": {"O": {"number": 4.652, "median_distance_angstrom": 1.813}}, "Hf": {"O": {"number": 6.55, "median_distance_angstrom": 2.103}}, "O": {"Al": {"number": 1.607, "median_distance_angstrom": 1.813}, "Hf": {"number": 0.343, "median_distance_angstrom": 2.103}, "Ti": {"number": 1.034, "median_distance_angstrom": 1.938}}, "Ti": {"O": {"number": 5.486, "median_distance_angstrom": 1.938}}}, "spectrum": {"note": "Near and below the gap it includes the defect states that so fast a quench leaves.", "photon_energy_ev": [3.3, 3.8, 4.3, 4.8, 5.3, 5.8, 6.3, 6.8, 7.3], "epsilon_2": [0.0, 0.002, 0.031, 0.322, 1.22, 2.334, 2.724, 2.828, 3.091]}, "notes_on_the_results": {"remarks": ["HSE06's highest filled and lowest empty levels at Γ, which may be a defect's, lie 4.47, 4.32, 3.82, 4.33 eV apart in the cells. It puts the six levels on each side of the gap 1.28 eV further apart, on average, than r²SCAN does.", "Tauc's line is fitted to the cells' mean r²SCAN spectrum of independent electrons, raised by that much, where α is 30,000 to 200,000 cm⁻¹. α first reaches 10,000 cm⁻¹ at 4.50 eV and 100,000 cm⁻¹ at 5.15 eV.", "The cells' own indices are 1.911, 1.972, 1.931, 1.966, and those cells' mean density is 4.034 g/cm³."]}, "run_times": ["melt and quench on the learned potential PET-MAD-S 1.6 (with VASP's single points, to correct its pressure), 6 runs (100 to 103 atoms): 4,283 to 4,564 s each on 4 vCPUs (Intel Xeon).", "r²SCAN+rVV10 relaxation in VASP, 6 runs (100 to 103 atoms): 285 to 967 s each on 16 vCPUs (AMD EPYC, Intel Xeon).", "r²SCAN response to a field in VASP, 4 runs (100 to 103 atoms): 946 to 1,555 s each on 16 vCPUs (AMD EPYC, Intel Xeon).", "r²SCAN+rVV10 force constants in VASP, 4 runs (100 to 103 atoms): 434 to 680 s each on 16 vCPUs (Intel Xeon).", "r²SCAN+rVV10 elastic constants in VASP, 6 runs (100 to 103 atoms): 912 to 1,249 s each on 16 vCPUs (AMD EPYC, Intel Xeon).", "HSE06 levels in VASP, 4 runs (100 to 103 atoms): 165 to 231 s each on 16 vCPUs (AMD EPYC, Intel Xeon).", "r²SCAN optical spectrum in VASP, 4 runs (100 to 103 atoms): 403 to 657 s each on 16 vCPUs (AMD EPYC, Intel Xeon)."]}